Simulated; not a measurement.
{"formula": "C17H8Br2F4O2", "space_group": "P-1", "property": "orbital make-up of the electronic states", "method": {"name": "r²SCAN+rVV10, with Löwdin's projections of the states", "program": "our DFT code", "known_error": "In our tests on 61 crystals, our DFT code and VASP agreed within 0.05 eV on a centre and 1 point on a share nine times in ten, but another choice of orbitals often changes a share by 10 to 60% of itself, and typically moves a centre by 0.1 eV, or by 0.3 for an early metal's d and 0.7 for a metal's p."}, "notes": ["Our DFT code projects the states on free atoms' orbitals, made orthogonal by Löwdin's method, and our own script averages over energy, so counts and shares are approximate.", "A shell's centre is the mean energy of the middle 80% of its filled states, over all its element's atoms, and its marks are the means around their 10% and 90% points. Its count includes its share of the bonds, so a formally empty shell has one too.", "What a shell has below the lowest energy that is counted, as in the 2s bands of N, O and F, is left out, so its count can be short.", "Energies are from the valence-band top, and states are counted down to −12 eV. A shell may have gaps between its marks, so its centre is a mean and needn't be a level. Weight in a distant band can pull a mark far out, and the centre too.", "The shares of the highest filled and the lowest empty state are means over any states that are degenerate with them. Those within 0.3 eV can differ, since a flatter band nearby can outweigh that state.", "The rest of the states lies in shells that aren't named, such as most elements' outer s, or in no orbital, as between the atoms.", "These states are calculated without spin–orbit coupling, which would split Br 4p."], "caution": "The crystal's structure or ground state is in some doubt; see the notes after the results.", "structure": {"cell": {"a": 3.803, "b": 13.096, "c": 15.131, "alpha": 93.27, "beta": 97.17, "gamma": 93.41}, "sites": [["C", "2i", 0.011, 0.2411, 0.4176], ["C", "2i", 0.0193, 0.7317, 0.6705], ["C", "2i", 0.0873, 0.72, 0.4234], ["C", "2i", 0.0619, 0.1817, 0.601], ["C", "2i", 0.0677, 0.1568, 0.6955], ["C", "2i", 0.103, 0.6929, 0.517], ["C", "2i", 0.1654, 0.1446, 0.444], ["C", "2i", 0.1559, 0.6391, 0.693], ["C", "2i", 0.182, 0.1207, 0.538], ["C", "2i", 0.2373, 0.6002, 0.5402], ["C", "2i", 0.2618, 0.5726, 0.6277], ["C", "2i", 0.3405, 0.9298, 0.0499], ["C", "2i", 0.3515, 0.4362, 0.0569], ["C", "2i", 0.3776, 0.9039, 0.9615], ["C", "2i", 0.4267, 0.5394, 0.0836], ["C", "2i", 0.4223, 0.3973, 0.9742], ["C", "2i", 0.4612, 0.0262, 0.0891], ["H", "2i", 0.0665, 0.2172, 0.279], ["H", "2i", 0.2004, 0.844, 0.2855], ["H", "2i", 0.1724, 0.0825, 0.7066], ["H", "2i", 0.1771, 0.6183, 0.7617], ["H", "2i", 0.224, 0.2163, 0.74], ["H", "2i", 0.299, 0.0495, 0.5548], ["H", "2i", 0.3187, 0.5512, 0.4876], ["H", "2i", 0.3652, 0.5, 0.6453], ["O", "2i", 0.1983, 0.6637, 0.367], ["O", "2i", 0.2804, 0.0852, 0.3902], ["Br", "2i", 0.323, 0.5926, 0.194], ["Br", "2i", 0.3964, 0.0611, 0.2073], ["F", "2i", 0.182, 0.8616, 0.0965], ["F", "2i", 0.2052, 0.3729, 0.1101], ["F", "2i", 0.2517, 0.8118, 0.9256], ["F", "2i", 0.3371, 0.2989, 0.9505]], "relaxed_in": "r²SCAN+rVV10", "starting_structure": "a measured one from the Crystallography Open Database"}, "values": {"filled_shells": {"C 2p": {"electrons_per_atom": 2.6, "centre_eV": -5.01, "lower_mark_eV": -9.8, "upper_mark_eV": -0.8}, "H 1s": {"electrons_per_atom": 0.7, "centre_eV": -5.19, "lower_mark_eV": -9.7, "upper_mark_eV": -2.8}, "O 2p": {"electrons_per_atom": 4.6, "centre_eV": -3.23, "lower_mark_eV": -6.6, "upper_mark_eV": -0.5}, "Br 4p": {"electrons_per_atom": 4.9, "centre_eV": -2.39, "lower_mark_eV": -5.7, "upper_mark_eV": -0.8}, "F 2p": {"electrons_per_atom": 5.2, "centre_eV": -6.15, "lower_mark_eV": -9.4, "upper_mark_eV": -3.4}}, "shares_within_0.3_eV_of_the_valence_band_top_percent": {"C 2p": 48, "Br 4p": 31, "O 2p": 11, "F 2p": 8, "the rest": 2}, "shares_within_0.3_eV_of_the_conduction_band_bottom_percent": {"C 2p": 66, "O 2p": 31, "H 1s": 1, "the rest": 2}, "shares_of_the_highest_filled_state_percent": {"Br 4p": 49, "C 2p": 45, "F 2p": 6, "the rest": 1}, "shares_of_the_lowest_empty_state_percent": {"C 2p": 66, "O 2p": 31, "H 1s": 2, "the rest": 2}}, "ground_state": {"method": "r²SCAN+rVV10", "program": "our DFT code", "energy_above_hull_meV_per_atom": 319, "magnetic_order": "none"}, "notes_on_the_results": {"notes": ["The remaining notes are on the crystal's structure and ground state.", "In our tests on crystals of molecules, so narrow a gap in r²SCAN+rVV10 was typically 25 to 40% narrower than HSE06's, which may itself be too narrow."]}, "run_times": {"this_property": ["Our DFT code, r²SCAN+rVV10 single point with density of states (66 atoms, 63 k-points, 300-point k-mesh for the density of states): 2.9 min on 16 vCPUs (AMD EPYC)."]}}